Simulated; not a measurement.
{"formula": "NbZn3Al3", "space_group": "R-3m", "property": "electric field gradients and quadrupole couplings", "method": {"name": "r²SCAN", "program": "dft", "known_error": "In our tests on 74 crystals, 83 quadrupole couplings of various elements lay typically 10% from the measured ones, and within 25% four times in five, though small ones can be far off."}, "notes": ["The gradients are for atoms at rest. Vzz is the tensor's principal value of largest size. A coupling is the size of eQVzz/h, for the isotope's tabulated quadrupole moment Q (Stone, IAEA, INDC(NDS)-0833, 2021)."], "caution": "Some of these results are doubtful; see the notes after them.", "structure": {"cell": {"a": 5.465, "c": 13.712}, "sites": [["Nb", "3a", 0, 0, 0], ["Zn", "9d", 0.5, 0, 0.5], ["Al", "9e", 0.5, 0, 0]], "relaxed_in": "r²SCAN", "starting_structure": "a guess, made by putting other elements into another crystal's structure, and relaxing or resizing it with learned potentials"}, "values": {"sites": {"Nb": {"Vzz_1e21_V_per_m2": -1.18, "asymmetry": 0.0, "isotope": "93Nb", "quadrupole_coupling_size_MHz": 9.12, "highest_NQR_line_MHz": 1.52}, "Zn": {"Vzz_1e21_V_per_m2": -8.63, "asymmetry": 0.56, "isotope": "67Zn", "quadrupole_coupling_size_MHz": 25.5, "highest_NQR_line_MHz": 7.24}, "Al": {"Vzz_1e21_V_per_m2": -3.77, "asymmetry": 0.68, "Vzz_axis": "at right angles to c (towards a neighbouring Nb)", "isotope": "27Al", "quadrupole_coupling_size_MHz": 13.4, "highest_NQR_line_MHz": 3.73}}}, "ground_state": {"method": "r²SCAN", "program": "dft", "energy_above_hull_meV_per_atom": 74, "magnetic_order": "none"}, "notes_on_the_results": {"notes": ["By Löwdin's projections, Al's p orbital along the axis of Vzz holds 0.93 electrons, and the two across it 0.79 each on average. These counts move charge from anions to cations, so they compare only between sites with like neighbours, and to about 0.03 electron. In our tests an imbalance of under 0.2 electron followed the gradient poorly.", "At Nb and Zn, a coarser mesh of k-points may change the gradient by up to a quarter, or by 0.04 × 10²¹ V/m² where it is small."]}, "run_times": {"this_property": ["r²SCAN single point with electric field gradients (7 atoms, 15×15×15 k-mesh): 10 s on 16 vCPUs (AMD EPYC).", "r²SCAN single point with electric field gradients (7 atoms, 12×12×12 k-mesh): 13 s on 4 vCPUs (AMD EPYC).", "r²SCAN single point (7 atoms, 9×9×9 k-mesh): 9 s on 4 vCPUs (AMD EPYC).", "Together these used 4.1 vCPU-minutes."]}}